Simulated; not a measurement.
{"formula": "C10H13ClN4O3", "space_group": "P-1", "property": "spin–orbit splittings at the band edges", "method": {"name": "r²SCAN with spin–orbit coupling", "program": "dft", "known_error": "In our tests on 11 semiconductors with no atom heavier than tellurium, r²SCAN's split-off energies were typically 5% under the measured ones (in Carrier and Wei, arXiv:cond-mat/0403409), while its gaps are usually too narrow, and its spin splittings have had only one test against measurement (Sakano et al., arXiv:1205.3005)."}, "notes": ["The bands, and so the gap, were made self-consistent with spin–orbit coupling, with no atom moved.", "The crystal has an inversion, which with time reversal keeps every level twofold, so no band's spins are split.", "Coordinates of k are in the reciprocal axes of the conventional cell.", "The remaining notes are on the crystal's structure and ground state.", "In a crystal of molecules, the gap in r²SCAN+rVV10 was typically 35 to 45% narrower than by G₀W₀ in our tests."], "structure": {"cell": {"a": 4.856, "b": 9.371, "c": 12.875, "alpha": 68.05, "beta": 85.39, "gamma": 86.14}, "sites": [["C", "2i", 0.0102, 0.4878, 0.3464], ["C", "2i", 0.0918, 0.0054, 0.6675], ["C", "2i", 0.1707, 0.3584, 0.4307], ["C", "2i", 0.1674, 0.5881, 0.1498], ["C", "2i", 0.2618, 0.1189, 0.7915], ["C", "2i", 0.3575, 0.6985, 0.9513], ["C", "2i", 0.3605, 0.6853, 0.2816], ["C", "2i", 0.3766, 0.2148, 0.0951], ["C", "2i", 0.4557, 0.2217, 0.8066], ["C", "2i", 0.4648, 0.2306, 0.912], ["H", "2i", 0.0274, 0.2844, 0.4942], ["H", "2i", 0.1035, 0.4459, 0.6089], ["H", "2i", 0.1241, 0.9548, 0.3286], ["H", "2i", 0.1361, 0.5569, 0.6923], ["H", "2i", 0.1106, 0.8866, 0.7269], ["H", "2i", 0.1485, 0.0066, 0.5837], ["H", "2i", 0.1722, 0.0848, 0.0141], ["H", "2i", 0.176, 0.7692, 0.9159], ["H", "2i", 0.2072, 0.292, 0.1056], ["H", "2i", 0.3206, 0.4004, 0.4696], ["H", "2i", 0.3533, 0.5893, 0.9403], ["H", "2i", 0.4117, 0.1696, 0.6319], ["H", "2i", 0.4025, 0.1194, 0.1745], ["O", "2i", -0.0003, 0.5144, 0.127], ["O", "2i", 0.0942, 0.0462, 0.8691], ["O", "2i", 0.3443, 0.6802, 0.3798], ["N", "2i", 0.1867, 0.5903, 0.2559], ["N", "2i", 0.274, 0.1038, 0.6912], ["N", "2i", 0.3224, 0.1582, 0.0075], ["N", "2i", 0.3552, 0.6754, 0.0707], ["Cl", "2i", 0.3705, 0.2397, 0.3667]], "relaxed_in": "r²SCAN+rVV10", "starting_structure": "a measured one from the Crystallography Open Database"}, "values": {"r²SCAN_gap_without_the_coupling_eV": 4.07, "r²SCAN_gap_with_the_coupling_eV": 4.07, "valence_top_at": "near k = (0.38, 0.5, 0)", "conduction_bottom_at": "zone-boundary point k = (0.5, 0.5, 0)", "valence_spin_splitting_meV": 0, "valence_spin_splitting_coefficient_α_eV_Å": 0, "conduction_spin_splitting_meV": 0, "conduction_spin_splitting_coefficient_α_eV_Å": 0}, "ground_state": {"method": "r²SCAN+rVV10", "program": "dft", "energy_above_hull_meV_per_atom": 187, "magnetic_order": "none"}, "notes_on_the_results": {"notes": ["Without the coupling, neither edge is a threefold level that lies clear of the other bands, so no split-off energy is given.", "The remaining notes are on the crystal's structure and ground state.", "Its volume ends 7% smaller than in the measured structure from which it began. The calculation leaves out thermal and zero-point expansion."]}, "run_times": {"this_property": ["r²SCAN single point, 2 runs (62 atoms): 13 s (24 k-points) and 26 s (84 k-points) on 16 vCPUs (Intel Xeon).", "r²SCAN single point with band energies, 2 runs (62 atoms, 24 k-points): 15 s (bands at 39 k-points) and 39 s (bands at 81 k-points) on 16 vCPUs (Intel Xeon).", "r²SCAN+SOC single point with band energies (62 atoms, 24 k-points, with a search for the band edges over many further k-points): 38 s on 16 vCPUs (AMD EPYC).", "Together these used 35 vCPU-minutes."]}}